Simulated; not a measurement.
{"formula": "La2IrTe", "space_group": "R-3m", "property": "optical response and colour of a metal", "method": {"name": "r²SCAN+rVV10", "program": "dft", "known_error": "In our tests on 21 metals, its reflectance near 633 nm missed the measured one by 4 percentage points in the median, but by 19 to 28 in copper, TiN and AuAl₂, and in an earlier test by 38 in VN."}, "notes": ["The spectrum is that of independent particles, without local fields or spin–orbit coupling. The free electrons' damping isn't calculated, but taken as 0.1 eV. The transitions between bands are smeared by 0.1 eV, and their lifetimes, which would smooth peaks and dips, are left out.", "A reflectance is a flat surface's at normal incidence, and the colour is that of its mirror reflection in daylight. They and ε are means over polarisations. The film is free-standing and has that mean ε, and the sunlight is AM1.5G. The sphere is far smaller than the wavelength, and a value for a range is a mean over photon energy.", "r²SCAN+rVV10 misplaces the f levels of La, so the transitions from or to them are unreliable.", "The lowest plasmon is taken as the first energy at which ε₁ rises through zero with an ε₂ under 2, or under 5 if that zero is sharp. The strongest peak of energy loss can lie far higher. Over 8 eV ε₁ often grazes zero, so the plasmon can be many eV wide, and another zero could have counted. Its energy hasn't been tested against measurement."], "structure": {"cell": {"a": 4.276, "c": 22.646}, "sites": [["La", "6c", 0, 0, 0.2637], ["Ir", "3a", 0, 0, 0], ["Te", "3b", 0, 0, 0.5]], "relaxed_in": "r²SCAN+rVV10", "starting_structure": "a calculated one from the Alexandria database"}, "values": {"unscreened_plasma_energy_of_free_electrons_eV": 3.65, "least_unscreened_plasma_energy_over_polarisations_eV": 3.52, "polarisation_of_plasmon_and_onset": "none, as they are those of the mean ε", "lowest_plasmon_eV": 12.31, "interband_onset_eV": null, "reflectance_percent": {"450 nm": 45, "550 nm": 37, "633 nm": 38, "650 nm": 36}, "permittivity_at_633_nm": {"ε1": 15, "ε2": 7.5}, "interband_ε2": {"0.5 eV": 2.5, "0.75 eV": 4.4, "1 eV": 6.1, "1.25 eV": 6.8, "1.5 eV": 6.4, "2 eV": 8.6, "3 eV": 18, "5 eV": 9.4}, "colour_CIELAB": {"L*": 69, "a*": 3, "b*": -7, "C*": 8}, "sunlight_absorbed_by_an_opaque_piece_percent": 61, "daylight_through_a_10_nm_film_percent": 36, "width_of_hyperbolic_range_eV": 0.0, "absorption_of_a_small_sphere_in_water_um2_per_um3": {"400 to 700 nm": 7.9, "700 to 1350 nm": 7.0}, "mean_interband_ε2_from_800_to_2500_nm": 5.5}, "ground_state": {"method": "r²SCAN+rVV10", "program": "dft", "energy_above_hull_meV_per_atom": 21, "magnetic_order": "none"}, "notes_on_the_results": {"notes": ["The free electrons' plasma energy is 3.65 eV (3.5 across c and 3.9 along c). The mean ε₁ first rises through zero at 0.89 eV, but with an ε₂ of 7.3 that is too damped to count as a plasmon. The lowest zero that is sharp, or has little loss, is the plasmon at 12.31 eV.", "Up to 8 eV, the mean ε₂ of the transitions between bands has local peaks of 7.8 at 1.4 eV and 18 at 3.0 eV. It is already over 1 at 0.3 eV, the lowest energy that is looked at, so no onset is given. A clear window, in which it stays under 1 just above the plasmon, is looked for only where the plasmon lies under 5 eV.", "At 633 nm, depending on the polarisation, it reflects 39% across c and 35% along c, a contrast of 3 points by the unrounded values.", "Between 0.5 and 5 eV, a small sphere of it in water absorbs with its most prominent peak at 0.82 eV, where its cross-section for each volume is 11 μm² per μm³ and ε is −4.1 + 7.5i for the polarisation that absorbs most. By 5 eV that cross-section has risen further, to 49. The sphere's plasmon needs ε₁ near −3.5 and a small ε₂.", "From 3.63 eV to 4.06 eV, ε₁ is negative for one polarisation and positive for another, and that is the widest of several such stretches. But to count as hyperbolic it has to be larger in size than ε₂ in both, and no such range is 0.05 eV wide. Within that stretch it comes nearest at 3.84 eV, where ε is −3.1 + 10i across c and 4.5 + 10i along c."]}, "run_times": {"this_property": ["r²SCAN+rVV10 single point with independent-particle optics (4 atoms, 500 k-points, 90 bands, k·p interpolation between the k-points): 43 s on 4 vCPUs (AMD EPYC)."]}}